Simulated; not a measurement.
{"formula": "NbRu", "space_group": "P4/mmm", "property": "surface energy and work function", "of": {"face": "(1 1 0)", "termination": "NbRu, with NbRu at 2.28 Å beneath it as cut"}, "method": {"name": "r²SCAN on a slab", "program": "dft", "known_error": "In our r²SCAN tests, work functions were 0.2 eV too low on average and up to 0.7 (37 faces of 16 crystals), and five elements' mean surface energies within 21% of measurement; compounds' are untested."}, "notes": ["The surface stress is rough: in our test on one face of a metal, it went from 0.8 to 1.9 N/m with the mesh and the thickness.", "The moments are sizes, for each element's outermost atoms, however deep those lie. Each is within a sphere whose radius is about 0.4 of its atom's shortest bond, so a change in that bond at the face changes the value by that alone.", "The cut breaks 28.8 Nb–Ru (2.74 Å), 14.4 Nb–Nb (3.22 Å) and 14.4 Ru–Ru (3.22 Å) bonds per nm², for the two new faces together.", "The slab is bare and stoichiometric. A learned potential (PET-OMat) chose its cut and starting positions, from which r²SCAN relaxed it, with its middle held. A reconstruction may have been missed, and no other thickness was tried."], "caution": "Some of these results are doubtful; see the notes after them.", "structure": {"cell": {"a": 3.22, "c": 3.05}, "sites": [["Nb", "1a", 0, 0, 0], ["Ru", "1d", 0.5, 0.5, 0.5]], "relaxed_in": "r²SCAN", "starting_structure": "a calculated one from the Materials Project", "slab": {"atoms": 40, "thickness_A": 11.4, "surface_cell": {"a": 4.55, "b": 12.2, "gamma": 90.0}}}, "values": {"surface_energy_J_per_m2": 1.87, "work_function_eV": 4.32, "tensile_surface_stress_averaged_over_directions_N_per_m": 2.9, "outer_atoms_move_out_from_slab_middle_A": {"Ru": -0.23, "Nb": 0.03}, "moment_within_spheres_of_topmost_atoms_μB": {"Ru": 0.0}, "their_moment_within_spheres_in_the_crystal_μB": {"Ru": 0.37}}, "ground_state": {"method": "r²SCAN", "program": "dft", "energy_above_hull_meV_per_atom": 94, "magnetic_order": "ferromagnetic"}, "notes_on_the_results": {"notes": ["Relaxed in a learned potential, the crystal itself gains a little by distorting, which may have lowered this surface energy by up to 0.09 J/m².", "The slab loses the crystal's weak moments, of up to 0.37 μB, so its energy is counted from the crystal without them. A run can lose moments even where they would lower its energy, so a slab with moments may be lower.", "The remaining notes are on the crystal's structure and ground state.", "The crystal's relaxation began in space group Pm-3m with 2 atoms in the primitive cell, and didn't keep that symmetry.", "The crystal lies 94 meV per atom above another structure of this formula, one built by analogy with a form of Nb₅VRu₆, in space group Immm.", "DFT often gives a metal weak moments that the real one lacks, so this one's may not be real.", "The ground state leaves out spin–orbit coupling, which is strong on Ru, and can change or remove the moments, and with them the order and any gap."]}, "run_times": {"this_property": ["The learned potential PET-OMat, first guess at the structure, which DFT may not use (8 atoms): 8 s on 4 vCPUs (AMD EPYC).", "The learned potential PET-OMat, screening and relaxations of candidate slabs, 3 runs (at most 96 atoms): from 27 s (1 face) to 2.0 min (12 faces) on 16 vCPUs (AMD EPYC), summing to 3.3 min.", "r²SCAN relaxation in a fixed cell, 7 runs (spin-polarised, cell with vacuum): from 14 s (8 atoms, 144 k-points, 4 steps) to 2.9 min (32 atoms, 36 k-points, 5 steps) on 16 vCPUs (AMD EPYC), summing to 10 min.", "r²SCAN single point, 8 runs: from 11 s (8 atoms, 1,734 k-points, spin-polarised) to 1.9 min (32 atoms, 85 k-points, spin-polarised, cell with vacuum) on 16 vCPUs (AMD EPYC), summing to 4.6 min.", "r²SCAN single point, 2 runs (8 atoms): 32 s (289 k-points, spin-polarised, cell with vacuum) and 70 s (1,740 k-points) on 4 vCPUs (AMD EPYC).", "Together these used 4.9 vCPU-hours.", "These runs were for 5 cuts of its faces together."]}}